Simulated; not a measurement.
{"formula": "Ba12MgAu6", "space_group": "Im-3", "property": "orbital make-up of the electronic states", "method": {"name": "r²SCAN, with Löwdin's projections of the states", "program": "our DFT code", "known_error": "In our tests on 61 crystals, our DFT code and VASP agreed within 0.05 eV on a centre and 1 point on a share nine times in ten, but another choice of orbitals often changes a share by 10 to 60% of itself, and typically moves a centre by 0.1 eV, or by 0.3 for an early metal's d and 0.7 for a metal's p."}, "notes": ["Our DFT code projects the states on free atoms' orbitals, made orthogonal by Löwdin's method, and our own script averages over energy, so counts and shares are approximate.", "A shell's centre is the mean energy of the middle 80% of its filled states, over all its element's atoms, and its marks are the means around their 10% and 90% points. Its count includes its share of the bonds, so a formally empty shell has one too.", "Energies are from the Fermi level, and states are counted down to −12 eV, or −17 for Ba 5p. A shell may have gaps between its marks, so its centre is a mean and needn't be a level. Weight in a distant band can pull a mark far out, and the centre too.", "Densities of states are of both spins, and are converged to about 5%, except beside narrow peaks and in dips. Those at the Fermi level are averaged over about 0.1 eV, so beside a steep edge they take in its tail.", "The rest of the states lies in shells that aren't named, such as most elements' outer s, or in no orbital, as between the atoms. Most metals' empty p shells aren't projected on, so their neighbours' counts and shares take in part of that weight.", "The empty d shell of Ba is projected on for the shares, and not for the counts.", "The d shell of Ba is wide enough to take in part of the neighbours' states, so its weight at the Fermi level can be too high.", "These states are calculated without spin–orbit coupling, which would split Au 5d and Ba 5p.", "The remaining notes are on the crystal's structure and ground state.", "r²SCAN can give a metal moments that are too large, or that the real one lacks, and can choose the wrong order."], "caution": "The crystal's structure or ground state is in some doubt; see the notes after the results.", "values": {"filled_shells": {"Ba 5p": {"electrons_per_atom": 6.0, "centre_eV": -14.49, "lower_mark_eV": -14.7, "upper_mark_eV": -14.3}, "Au 5d": {"electrons_per_atom": 9.8, "centre_eV": -4.66, "lower_mark_eV": -5.2, "upper_mark_eV": -4.2}}, "states_at_the_fermi_level_per_eV_per_atom": 0.91, "mean_states_per_eV_per_atom_in_ranges_from_the_fermi_level": {"−1.5 to 0 eV": 0.62, "−0.3 to 0 eV": 0.96, "0 to 0.3 eV": 0.88, "0 to 1.5 eV": 1.16}, "shares_at_the_fermi_level_percent": {"Ba 5d": 73, "Au 5d": 1, "the rest": 26}, "states_at_the_fermi_level_per_eV_per_atom_of_its_element": {"Ba 5d": 1.05, "Au 5d": 0.035}}, "structure": {"cell": {"a": 11.809}, "sites": [["Ba", "24g", 0, 0.1777, 0.3117], ["Mg", "2a", 0, 0, 0], ["Au", "12e", 0.1248, 0, 0.5]], "relaxed_in": "r²SCAN", "starting_structure": "a calculated one from the Alexandria database"}, "ground_state": {"method": "r²SCAN", "program": "our DFT code", "energy_above_hull_meV_per_atom": 26, "magnetic_order": "ferromagnetic"}, "notes_on_the_results": {"notes": ["Within 1.5 eV of the Fermi level the density of states, per eV and atom and averaged over about 0.1 eV, is highest (1.68) at +0.95 eV. Within 1.5 eV of the Fermi level it is lowest (0.22) at the lower end of that range.", "The remaining notes are on the crystal's structure and ground state.", "In its magnetic order, a distortion shifts atoms by up to 0.06 Å, which is averaged out in the structure that is given."]}, "run_times": {"this_property": ["Our DFT code, r²SCAN single point with density of states, with its SCF unconverged, 2 runs (38 atoms, 48 k-points, 196-point k-mesh for the density of states, spin-polarised): 20 to 26 min each on 16 vCPUs (Intel Xeon).", "Our DFT code, r²SCAN single point with density of states, 2 runs (38 atoms, 48 k-points, 196-point k-mesh for the density of states, spin-polarised): 67 to 88 min each on 32 vCPUs (Intel Xeon).", "Together these used 95 vCPU-hours.", "Of these, the runs added for the analysis of the shells (methods run: r²SCAN) used 41 vCPU-hours.", "Of these, the runs added for the analysis of the Fermi level (methods run: r²SCAN) used 54 vCPU-hours.", "A calculation may also rest on runs that weren't added for it."]}}